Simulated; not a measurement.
{"material": "amorphous Si₀.₉Ga₀.₁O₁.₄₂N₀.₃₅ on Si", "family": "amorphous insulators on silicon, germanium and other cubic channels", "design": {"channel": "Si", "host": "Si", "guest": "Ga", "share": 0.1, "nitrogen": 0.2}, "what": "one cell of amorphous Si₀.₉Ga₀.₁O₁.₄₂N₀.₃₅", "formula": "Ga4N16O60Si39", "method": "Quenched from the melt with the learned potential PET-MAD, which also gave the vibrations, and relaxed with its cell in r²SCAN (our DFT code). The gap with vibrations is from one snapshot, so its difference from the gap at rest is noisy. A gap is at Γ. It passes over one filled level for every 20 anions, and up to as many empty ones that are spread over fewer than ten atoms. The optical permittivity is from r²SCAN in VASP.", "check_against_measurements": {"summary": "This method failed its check, against internal photoemission from one group on 12 channels and photoemission from seven groups on silicon. Between channels, a change in the insulator's conduction edge over the channel's valence edge was 0.68 eV off (root mean square), where 0.5 was allowed and predicting no change gives 0.70. A change of insulator was 0.69 eV off for electrons, against 0.64, and 0.87 for holes, against 0.92. Without silica, both were about twice as far off as predicting no change. Against internal photoemission, the conduction edges of insulators other than silica lay 0.5 eV too low on silicon, on average, and 0.5 eV too high on germanium. Barriers for holes were 0.7 eV too high on average, and Al₂O₃'s and HfO₂'s on silicon 0.9 to 2.3 eV too high. Nine of the alloy channels weren't compared, SiGe among them. The channel's gap, which the barrier for electrons subtracts, is unchecked, as are the density, the permittivity and the bonds.", "properties": {}}, "caveats": ["By our own rule, a cell is partly crystallised if its cations' strongest Bragg peak is over half a perfect crystal's. Glassy ones have 0.15 to 0.4 of it, and some lie between.", "The hybrid's gaps of these glasses can miss those of real films by about 2 eV either way. Silica's is 9.9 eV against a measured 8.9 (Afanas'ev and Stesmans, 2000)."], "quench_ps": 13.8, "partly_crystallised": false, "density_g_cm3": 2.643, "optical_permittivity_zz": 2.59, "gap_ev": {"r2scan": 4.611, "hse06": 5.652, "dielectric_dependent_pbe0": 7.712, "dielectric_dependent_pbe0_with_vibrations": 7.576}, "cations": {"Ga": {"anions_around": 3.75, "median_bond_angstrom": 1.85}, "Si": {"anions_around": 4.0, "median_bond_angstrom": 1.632}}, "largest_force_left_ev_angstrom": 0.04, "structure_from_learned_potential": {"lattice_angstrom": [[11.748, 0.0, 0.0], [0.0, 11.748, 0.0], [0.0, 0.0, 11.748]], "sites_fractional": [["Si", 0.5054, 0.1404, 0.8074], ["N", 0.7669, 0.7174, 0.3014], ["Si", 0.5675, 0.5668, 0.5116], ["O", 0.6253, 0.4338, 0.857], ["O", 0.2927, 0.6436, 0.7042], ["N", 0.0558, 0.9592, 0.8964], ["O", 0.3202, 0.8267, 0.2108], ["Si", 0.6007, 0.444, 0.3004], ["O", 0.0121, 0.5966, 0.4288], ["Ga", 0.8326, 0.8517, 0.3263], ["N", 0.1516, 0.4664, 0.7403], ["O", 0.6834, 0.2888, 0.543], ["N", 0.2898, 0.0947, 0.0078], ["N", 0.454, 0.8588, 0.6511], ["Si", 0.4335, 0.8873, 0.2599], ["N", 0.4609, 0.445, 0.0202], ["O", 0.7193, 0.7384, 0.0843], ["O", 0.3222, 0.6281, 0.949], ["O", 0.6095, 0.8652, 0.8287], ["O", 0.4136, 0.8884, 0.3971], ["O", 0.081, 0.3128, 0.5511], ["O", 0.0665, 0.2117, 0.3478], ["O", 0.8677, 0.6777, 0.593], ["O", 0.1727, 0.7081, 0.0897], ["O", 0.236, 0.4624, 0.0658], ["Si", 0.6589, 0.8517, 0.1335], ["Si", 0.8848, 0.467, 0.0929], ["O", 0.6247, 0.2899, 0.0969], ["Si", 0.2243, 0.7278, 0.96], ["Si", 0.9822, 0.5975, 0.5611], ["Si", 0.0953, 0.8605, 0.7924], ["O", 0.1474, 0.291, 0.1646], ["Si", 0.3374, 0.2261, 0.9646], ["O", 0.0297, 0.877, 0.4822], ["O", 0.3546, 0.0166, 0.568], ["O", 0.9895, 0.2917, 0.7463], ["Si", 0.415, 0.5857, 0.7226], ["Si", 0.1264, 0.424, 0.137], ["O", 0.1115, 0.4807, 0.262], ["O", 0.7744, 0.5833, 0.7879], ["O", 0.6191, 0.9344, 0.0321], ["Si", 0.4937, 0.3376, 0.1174], ["Si", 0.4942, 0.3988, 0.8843], ["O", 0.9309, 0.0266, 0.073], ["Si", 0.3466, 0.9574, 0.6955], ["O", 0.8813, 0.2895, 0.4464], ["N", 0.7008, 0.3337, 0.3069], ["N", 0.8213, 0.9249, 0.486], ["Si", 0.6239, 0.6995, 0.3099], ["O", 0.9795, 0.8568, 0.7213], ["Ga", 0.9178, 0.837, 0.5868], ["O", 0.4345, 0.0122, 0.1953], ["O", 0.5857, 0.9732, 0.494], ["O", 0.7653, 0.2519, 0.7493], ["Ga", 0.197, 0.985, 0.96], ["Si", 0.002, 0.2296, 0.4655], ["Si", 0.7131, 0.0217, 0.5036], ["Si", 0.1622, 0.6187, 0.7372], ["Si", 0.9274, 0.0241, 0.9347], ["Si", 0.4564, 0.9313, 0.5198], ["N", 0.6338, 0.5699, 0.2352], ["O", 0.9116, 0.1576, 0.8963], ["Si", 0.8777, 0.2694, 0.8245], ["Si", 0.5565, 0.7898, 0.7295], ["Si", 0.8571, 0.0334, 0.1878], ["O", 0.2907, 0.315, 0.6451], ["O", 0.4879, 0.3899, 0.2427], ["O", 0.7563, 0.9333, 0.1958], ["O", 0.0816, 0.6589, 0.6321], ["N", 0.3974, 0.4591, 0.7919], ["O", 0.1956, 0.6749, 0.3164], ["O", 0.21, 0.5043, 0.4689], ["N", 0.5588, 0.8145, 0.2345], ["O", 0.8483, 0.3889, 0.886], ["N", 0.9354, 0.9835, 0.2976], ["O", 0.615, 0.0813, 0.8671], ["O", 0.7826, 0.1478, 0.1905], ["O", 0.4611, 0.5654, 0.595], ["O", 0.5657, 0.6833, 0.4354], ["Si", 0.682, 0.2065, 0.6533], ["N", 0.7743, 0.5351, 0.0255], ["Si", 0.7382, 0.2765, 0.1765], ["Si", 0.6678, 0.9608, 0.9059], ["Si", 0.0458, 0.3891, 0.6711], ["O", 0.3597, 0.6109, 0.1683], ["O", 0.5573, 0.4601, 0.4294], ["O", 0.7314, 0.1225, 0.4096], ["Si", 0.2603, 0.7048, 0.199], ["O", 0.2433, 0.1096, 0.2408], ["O", 0.9846, 0.1006, 0.5118], ["O", 0.8486, 0.3379, 0.1255], ["O", 0.8069, 0.9615, 0.8985], ["O", 0.8775, 0.5574, 0.1989], ["O", 0.018, 0.4525, 0.0575], ["O", 0.218, 0.9161, 0.7344], ["O", 0.2717, 0.288, 0.3715], ["O", 0.6732, 0.7525, 0.6602], ["Si", 0.7473, 0.6363, 0.6649], ["Si", 0.3509, 0.5364, 0.0511], ["O", 0.4014, 0.0482, 0.7869], ["N", 0.1328, 0.7207, 0.8428], ["Si", 0.3444, 0.1067, 0.1453], ["N", 0.3892, 0.2408, 0.1054], ["Si", 0.9586, 0.986, 0.4377], ["O", 0.7301, 0.0792, 0.627], ["Si", 0.7493, 0.4896, 0.8924], ["Si", 0.2744, 0.3806, 0.7664], ["Si", 0.7469, 0.2615, 0.4238], ["Ga", 0.2455, 0.358, 0.5037], ["N", 0.462, 0.2524, 0.8868], ["O", 0.9523, 0.4771, 0.6197], ["O", 0.2491, 0.2979, 0.8792], ["O", 0.2779, 0.8538, 0.9593], ["Si", 0.7564, 0.6221, 0.1604], ["O", 0.6861, 0.548, 0.5813], ["O", 0.5504, 0.1942, 0.6887], ["Si", 0.1865, 0.2286, 0.282], ["Si", 0.1358, 0.5626, 0.3693], ["O", 0.5041, 0.6726, 0.783]]}, "structure_after_r2scan": {"lattice_angstrom": [[11.466, 0.141, -0.104], [0.141, 11.763, 0.325], [-0.104, 0.325, 11.929]], "sites_fractional": [["Si", 0.4959, 0.1419, 0.8016], ["N", 0.7719, 0.7184, 0.3443], ["Si", 0.5589, 0.5604, 0.5052], ["O", 0.6238, 0.4273, 0.8504], ["O", 0.2898, 0.6467, 0.6979], ["N", 0.0585, 0.9553, 0.9006], ["O", 0.3248, 0.8299, 0.2093], ["Si", 0.5988, 0.4461, 0.2975], ["O", 0.0186, 0.61, 0.4233], ["Ga", 0.8301, 0.8537, 0.3441], ["N", 0.1472, 0.4683, 0.7369], ["O", 0.679, 0.2933, 0.5406], ["N", 0.2864, 0.0927, 0.0176], ["N", 0.4511, 0.8668, 0.655], ["Si", 0.4373, 0.8868, 0.2661], ["N", 0.4647, 0.4405, 0.016], ["O", 0.721, 0.7398, 0.0904], ["O", 0.3289, 0.6267, 0.9427], ["O", 0.6142, 0.8486, 0.8339], ["O", 0.4132, 0.8876, 0.4006], ["O", 0.085, 0.3102, 0.5537], ["O", 0.0688, 0.2169, 0.3543], ["O", 0.8634, 0.6805, 0.5873], ["O", 0.1817, 0.7159, 0.0811], ["O", 0.2423, 0.4707, 0.0776], ["Si", 0.6603, 0.8544, 0.1357], ["Si", 0.8854, 0.4676, 0.0899], ["O", 0.6285, 0.2859, 0.1015], ["Si", 0.2312, 0.729, 0.9513], ["Si", 0.9813, 0.6041, 0.5514], ["Si", 0.0915, 0.8643, 0.7939], ["O", 0.1529, 0.2977, 0.1749], ["Si", 0.3364, 0.2225, 0.9688], ["O", 0.0352, 0.8743, 0.4975], ["O", 0.3441, 0.0215, 0.5605], ["O", 0.9868, 0.2924, 0.7414], ["Si", 0.4135, 0.5816, 0.7153], ["Si", 0.1296, 0.4309, 0.1436], ["O", 0.1057, 0.4849, 0.2634], ["O", 0.7742, 0.5785, 0.7788], ["O", 0.6128, 0.9318, 0.0288], ["Si", 0.4949, 0.3341, 0.1186], ["Si", 0.4925, 0.3929, 0.884], ["O", 0.9369, 0.0231, 0.0764], ["Si", 0.3381, 0.9644, 0.6903], ["O", 0.8824, 0.2918, 0.4539], ["N", 0.7035, 0.3354, 0.3052], ["N", 0.8231, 0.933, 0.4965], ["Si", 0.6335, 0.6994, 0.3162], ["O", 0.9673, 0.8628, 0.7314], ["Ga", 0.9167, 0.8366, 0.5963], ["O", 0.4407, 0.0143, 0.2038], ["O", 0.5806, 0.9823, 0.4957], ["O", 0.7599, 0.2541, 0.7484], ["Ga", 0.2046, 0.9812, 0.9606], ["Si", 0.0064, 0.2288, 0.4711], ["Si", 0.711, 0.0275, 0.5103], ["Si", 0.1585, 0.6216, 0.7354], ["Si", 0.9282, 0.0191, 0.94], ["Si", 0.4508, 0.9362, 0.5196], ["N", 0.635, 0.5748, 0.2342], ["O", 0.9113, 0.153, 0.8957], ["Si", 0.8768, 0.267, 0.8215], ["Si", 0.5562, 0.7878, 0.7299], ["Si", 0.8648, 0.0283, 0.1909], ["O", 0.2893, 0.3113, 0.6548], ["O", 0.4867, 0.3927, 0.2364], ["O", 0.7626, 0.9302, 0.1913], ["O", 0.0741, 0.6642, 0.6302], ["N", 0.3937, 0.4572, 0.7912], ["O", 0.2079, 0.6689, 0.3054], ["O", 0.2133, 0.4987, 0.466], ["N", 0.5644, 0.816, 0.2376], ["O", 0.8501, 0.3826, 0.8855], ["N", 0.938, 0.9787, 0.3074], ["O", 0.6077, 0.0685, 0.8521], ["O", 0.7917, 0.1459, 0.1964], ["O", 0.4537, 0.5539, 0.5904], ["O", 0.5494, 0.6753, 0.425], ["Si", 0.6757, 0.2107, 0.6531], ["N", 0.7661, 0.5294, 0.0135], ["Si", 0.7444, 0.275, 0.1824], ["Si", 0.6645, 0.9508, 0.9039], ["Si", 0.045, 0.3902, 0.665], ["O", 0.3766, 0.6176, 0.1577], ["O", 0.5545, 0.4571, 0.4241], ["O", 0.7305, 0.1289, 0.4146], ["Si", 0.2716, 0.7071, 0.1904], ["O", 0.2467, 0.1112, 0.2509], ["O", 0.9927, 0.0978, 0.5158], ["O", 0.8547, 0.3389, 0.1298], ["O", 0.8066, 0.9562, 0.9069], ["O", 0.8673, 0.5602, 0.1859], ["O", 0.0211, 0.4603, 0.0569], ["O", 0.2083, 0.9225, 0.7277], ["O", 0.2804, 0.2818, 0.3821], ["O", 0.6702, 0.7559, 0.6544], ["Si", 0.7432, 0.6363, 0.6557], ["Si", 0.3595, 0.5383, 0.0499], ["O", 0.3863, 0.0569, 0.7787], ["N", 0.1339, 0.7213, 0.839], ["Si", 0.3433, 0.1067, 0.1525], ["N", 0.39, 0.2384, 0.1059], ["Si", 0.9631, 0.9853, 0.446], ["O", 0.7232, 0.0829, 0.6309], ["Si", 0.7476, 0.4833, 0.8823], ["Si", 0.2709, 0.3796, 0.7685], ["Si", 0.7466, 0.2651, 0.4271], ["Ga", 0.2515, 0.3522, 0.5088], ["N", 0.461, 0.2465, 0.8892], ["O", 0.9512, 0.4794, 0.6043], ["O", 0.2441, 0.2992, 0.8846], ["O", 0.29, 0.8524, 0.9428], ["Si", 0.7396, 0.6075, 0.1345], ["O", 0.6808, 0.5488, 0.578], ["O", 0.5406, 0.2055, 0.687], ["Si", 0.1924, 0.2299, 0.2924], ["Si", 0.1396, 0.5641, 0.3651], ["O", 0.5073, 0.6637, 0.7721]]}, "run_times": ["r²SCAN and HSE06 on the channel's crystal in our DFT code (8 atoms): 26 s on 16 vCPUs (Intel Xeon).", "melt, quench and vibrations of the glass with PET-MAD, 6 runs (119 atoms): 2,761 to 3,071 s each on 4 vCPUs (AMD EPYC).", "r²SCAN relaxation of the glass in our DFT code, 5 runs (119 atoms): 201 to 391 s each on 16 vCPUs (Intel Xeon).", "levels of the glass in our DFT code, once with HSE06 and twice with dielectric-dependent PBE0, 5 runs (119 atoms): 186 to 902 s each on 16 vCPUs (AMD EPYC, Intel Xeon).", "r²SCAN relaxation of the glass in our DFT code, with no result: 1,004 s on 16 vCPUs (Intel Xeon).", "melt and quench of the insulator on the channel with PET-MAD, 10 runs (241 atoms): 746 to 1,467 s each on 16 vCPUs (AMD EPYC, Intel Xeon).", "r²SCAN relaxation of the stack in our DFT code, 10 runs (241 atoms): 98 to 322 s each on 16 vCPUs (AMD EPYC, Intel Xeon)."]}